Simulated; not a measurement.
{"fragment": "SiHI3", "formula": "SiHI3", "face": "tetragonal WSi₂(112)", "about": "Part of a network of reactions for the thermal atomic layer deposition of WSi2 on itself. The slab was cut from the crystal at rev-vdW-DF2's lattice (a = 3.226, c = 7.858 Å), and is 8.4 Å thick, with its lowest 57% of atoms held and Si outermost. In rev-vdW-DF2 it had the lowest surface energy of 19 endings of 9 low-index faces that aren't polar, each in its smallest cell, at chemical potentials midway between those of the film's equilibria with its two neighbouring solids. In rev-vdW-DF2's tests of this slab with Cl, CO and an adatom, a finer k-mesh than the energies' moved an energy of adsorption by up to 0.005 eV (0.3%), a wider cell (where the site was the same) by 0.04 eV (2.4%), and more held layers by 0.09 eV (5.5%), where the percentages are of those energies' mean size. Its outer atoms shift off their symmetric places, in patterns that lie within 0.02 eV a cell of one another. The film is taken to be this form of the crystal, though it may grow in another, or be amorphous.", "method": "Plane-wave PAW DFT. rev-vdW-DF2 made the structures and vibrations, from starts that learned potentials proposed, and r²SCAN+rVV10, optB88-vdW and RPBE are single points on those structures. optB88-vdW is close kin to rev-vdW-DF2, so their agreement shows little, and RPBE has no dispersion, so it binds large fragments too weakly. A star marks what is adsorbed. Each fragment is alone in its cell on a clean face, where a film that grows is crowded and rough. Energies are electronic, with no zero-point energy unless they say so. The slab is W24Si60, with its lowest 48 atoms held, in a cell of 1.24 nm² by 27.5 Å, with a dipole correction. Its k-mesh is 2×2 shifted for structures and 3×3 for energies, which are extrapolated from a Gaussian smearing of 0.2 eV. Each energy had a search for lower electronic states. rev-vdW-DF2's also tested for a magnet, and the other methods have spin only where it found one. Free molecules and solids were relaxed in rev-vdW-DF2 too, in cells and meshes of their own, and each method has one cutoff for them and the slab. Atoms count as bonded within 1.22 times the sum of their covalent radii plus 0.1 Å, and hollows of different stacking aren't told apart. Wavenumbers are with the slab held still, so by the reduced mass the stretch of a bond to one of its atoms is too low, by up to about half where that atom is much the lighter.", "search": "The learned potential PET-MAD relaxed 112 starts, which were made by bringing the free molecule down onto the face, so a form that lies behind a barrier isn't among them. It then tried 64 changes to the lowest. Another learned potential relaxed 144 more starts. DFT relaxed 6 of the proposed structures.", "known_errors": ["Against 9 binding energies of H, O and small molecules on Ru, Rh and Ir, derived from measurements, the mean absolute error was 0.33 eV (29% of the mean size) in rev-vdW-DF2, 0.49 (43%) in r²SCAN+rVV10, 0.33 (29%) in optB88-vdW and 0.29 (25%) in RPBE. In rev-vdW-DF2, all of them were too strong. RPBE's error is mostly that of NH₃ and two alkanes, which it binds too weakly or not at all. In rev-vdW-DF2, 7 differences between them of over 0.2 eV (0.61 on average) were 25% off, and 100% had the right sign. So rev-vdW-DF2 missed our pass mark (0.2 eV and 25%, with differences under 50% off and 85% right in sign). Trends between faces are barely tested. No measured case had a halogen, a precursor or a large ligand, or was on Mo or a compound.", "A random 75 early fragments were searched again, about three times as hard and from another seed. In rev-vdW-DF2 that found a state over 0.1 eV lower (3% of a mean formation energy) in 6 of them, by at most 0.8 eV. The larger ones among them had had about 50 to 65 starts on PET-MAD, where later ones have 112."], "adsorption_energy_eV": {"reaction": "SiHI3(g) → SiHI3*", "rev-vdW-DF2": -0.72, "r²SCAN+rVV10": -0.73, "optB88-vdW": -0.85, "RPBE": 0.29, "range": "1.14 eV, 176% of their mean size (0.13 eV without RPBE)", "signs": "differ, but only by RPBE's"}, "formation_energy_eV": {"reaction": "3 HI(g) + SiH4(g) → SiHI3* + 3 H2(g)", "rev-vdW-DF2": -2.74, "r²SCAN+rVV10": -2.83, "optB88-vdW": -2.91, "RPBE": -1.52, "range": "1.39 eV, 56% of their mean size (0.17 eV without RPBE)", "signs": "agree"}, "desorption": {"about": "Whole, by detailed balance with an ideal gas, assuming that every collision sticks with no barrier, on 15 sites a nm². It may react sooner. The adsorbate's atoms vibrate harmonically on a rigid slab, with imaginary modes and those under 50 cm⁻¹ raised to that, which understates the entropy of what is loosely bound.", "°C": [200, 300, 400], "rev-vdW-DF2_zero_point_change_on_adsorbing_eV": 0.01, "free_energy_of_adsorption_at_10_Pa_eV": {"rev-vdW-DF2": [0.63, 0.89, 1.16], "r²SCAN+rVV10": [0.62, 0.89, 1.15], "optB88-vdW": [0.51, 0.77, 1.04]}, "log10_rate_constant_per_s": {"rev-vdW-DF2": [10.3, 11.4, 12.2], "r²SCAN+rVV10": [10.2, 11.4, 12.2], "optB88-vdW": [9.0, 10.4, 11.3], "range": [1.3, 1.0, 0.9]}, "unbound_at_this_structure_or_too_weakly_bound_for_a_rate_in": ["RPBE"]}, "in_rev-vdW-DF2": {"bonded": "no bond to the slab", "bonds_to_the_slab_Å": "none, and the nearest contact is 3.42 Å", "own_bonds_Å": {"I1–Si2": 2.47, "Si2–H3": 1.49, "Si2–I4": 2.46, "Si2–I5": 2.46}, "bader_charge_e": 0.01, "bader_charges_e": {"I1": -0.43, "Si2": 1.96, "H3": -0.6, "I4": -0.45, "I5": -0.46}, "work_function_eV": {"clean": 4.63, "with_it": 4.32}, "largest_move_of_a_slab_atom_Å": 0.04, "wavenumbers_cm-1": "5 9 12 27 29 31 69 71 111 264 359 373 671 681 2171", "poses_and_their_eV_above_it_on_the_structures_mesh": [["no bond to the slab", 0.0], ["no bond to the slab", 0.03], ["no bond to the slab", 0.05]], "structure_Å": "I1 0.00 0.00 3.15; Si2 1.72 1.62 3.87; H3 1.76 1.63 5.36; I4 3.91 0.89 3.02; I5 1.11 3.86 3.08"}, "doubts": ["Some of these results are doubtful; see the notes after them."], "notes_on_the_results": {"doubts": ["It has a pose 0.85 eV lower in rev-vdW-DF2 that counts as broken, though its Si–I distance is only 3.24 Å, so its energy depends on where a bond is taken to end.", "In DFT 1 of its 6 starts didn't stay whole, and the lowest of those became SiHI2* + I*, so this minimum may be a high and short-lived one, whose energy is no guide to how strongly the face binds it."]}, "run_times": ["a search for a fragment's poses with the learned potential PET-MAD (89 atoms): 582 s on 16 vCPUs (Intel Xeon).", "relaxations with a learned potential, and not DFT (89 atoms): 17 s on one shared H100.", "rev-vdW-DF2 relaxation of a slab, 7 runs (84 to 89 atoms): 25 to 597 s each on 16 vCPUs (AMD EPYC, Intel Xeon).", "rev-vdW-DF2 single point on a slab, with a search for lower electronic states, 3 runs (84 to 89 atoms): 15 to 298 s each on 16 vCPUs (AMD EPYC).", "r²SCAN+rVV10 single point on a slab, with a search for lower electronic states, 2 runs (84 to 89 atoms): 90 to 135 s each on 16 vCPUs (AMD EPYC).", "optB88-vdW single point on a slab, with a search for lower electronic states, 2 runs (84 to 89 atoms): 30 to 136 s each on 16 vCPUs (AMD EPYC, Intel Xeon).", "RPBE single point on a slab, with a search for lower electronic states, 2 runs (84 to 89 atoms): 31 to 39 s each on 16 vCPUs (AMD EPYC, Intel Xeon).", "rev-vdW-DF2 force constants of an adsorbate by finite differences in the DFT code (89 atoms): 546 s on 16 vCPUs (AMD EPYC)."]}